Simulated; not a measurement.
{"step": "CH3* → CH2* + H*", "face": "IrSi(011)", "about": "Part of a network of reactions for the thermal atomic layer deposition of IrSi on itself. The slab was cut from the crystal at rev-vdW-DF2's lattice (a = 5.556, b = 3.295, c = 6.265 Å), and is 7.4 Å thick, with its lowest 50% of atoms held and Si outermost. In rev-vdW-DF2 it had the lowest surface energy, by only 1 to 3%, of 38 endings of 9 low-index faces that aren't polar, each in its smallest cell, at chemical potentials midway between those of the film's equilibria with its two neighbouring solids. In rev-vdW-DF2's tests of this slab with Cl, CO and an adatom, a finer k-mesh than the energies' moved an energy of adsorption by up to 0.03 eV (1.6%), and more held layers by 0.07 eV (4.1%), where the percentages are of those energies' mean size.", "method": "Plane-wave PAW DFT in our DFT code. rev-vdW-DF2 made the structures and vibrations, from starts that learned potentials proposed, and r²SCAN+rVV10, optB88-vdW and RPBE are single points on those structures. optB88-vdW is close kin to rev-vdW-DF2, so their agreement shows little, and RPBE has no dispersion, so it binds large fragments too weakly. A star marks what is adsorbed. Each fragment is alone in its cell on a clean face, where a film that grows is crowded and rough. Energies are electronic, with no zero-point energy unless they say so. The slab is Ir48Si48, with its lowest 48 atoms held, in a cell of 1.57 nm² by 22.5 Å, with a dipole correction. Its k-mesh is 2×2 shifted for structures and 2×2 shifted for energies, which are extrapolated from a Gaussian smearing of 0.2 eV. Each energy had a search for lower electronic states. rev-vdW-DF2's also tested for a magnet, and the other methods have spin only where it found one. Wavenumbers are with the slab held still, so by the reduced mass the stretch of a bond to one of its atoms is too low, by up to about half where that atom is much the lighter. Reactants and products are each at their lowest found, and apart, from runs that aren't among those timed here. Atoms count as bonded within 1.22 times the sum of their covalent radii plus 0.1 Å, and hollows of different stacking aren't told apart.", "search": "The learned potential PET-MAD began 18 scans and 40 guesses with the bonds half made, and refined the lowest, which it also tried at 24 other places. Another learned potential climbed from 32 copies of the lowest tops. DFT tried 2 of the lowest paths, and a lower one may exist. Moves between sites and conformers are taken to be faster than the step. One calculator jumped between all these structures, which is the likely cause of any warning on its trajectory's energy.", "known_errors": ["Against 15 barriers of small molecules on Ru, Rh, Ir and NiAl, derived from measurements (three are those of functionals that match molecular beams, one of them RPBE), the mean absolute error was 0.41 eV (46% of the mean size) in rev-vdW-DF2, 0.50 (55%) in r²SCAN+rVV10, 0.35 (39%) in optB88-vdW and 0.16 (18%) in RPBE. On average rev-vdW-DF2 put the 7 from the gas 0.56 eV (77%) too low, the 5 splittings on the surface 0.29 eV (31%) too low and the 3 recombinations 0.28 eV (22%) too high. In rev-vdW-DF2, 29 differences between them of over 0.2 eV (0.87 on average) were 58% off, and 86% had the right sign. So rev-vdW-DF2 missed our pass mark (0.2 eV and 25%, with differences under 50% off and 85% right in sign). RPBE met it. Trends between faces are barely tested. No measured case had a halogen, a precursor or a large ligand, or was on Mo or a silicide.", "A random 162 steps were searched again on PET-MAD alone, about three times as hard and from another seed. In rev-vdW-DF2 its top was over 0.1 eV lower (about 14% of a typical barrier) in 24, and that much higher in 11. Only 10 of the lower ones were converged saddles that lead to the products, and those were at most 0.5 eV lower.", "As a test of the program alone, VASP made r²SCAN+rVV10 single points on the same structures for 1099 steps of smaller fragments without spin. Its barriers differed from our DFT code's by a mean 0.004 eV (0.6% of their mean size), and by at most 0.03."], "outcome": "The top is a saddle that was converged on DFT's forces, with a negative curvature along its mode. DFT relaxations from its two sides gave the structures before and after it. Those could stop at 0.05 eV/Å, so either may be a shelf and no true minimum.", "top_above_the_reactants_eV": {"rev-vdW-DF2": 1.09, "r²SCAN+rVV10": 1.09, "optB88-vdW": 1.16, "RPBE": 1.27, "range": "0.18 eV, 16% of their mean size (0.07 eV without RPBE)"}, "reaction_energy_eV": {"rev-vdW-DF2": 0.6, "r²SCAN+rVV10": 0.44, "optB88-vdW": 0.77, "RPBE": 0.86, "range": "0.42 eV, 63% of their mean size (0.33 eV without RPBE)", "signs": "agree"}, "rates": {"about": "By transition-state theory, at kT/h over the highest in free energy of the top and the two sides, with no tunnelling, diffusion or count of equivalent paths. Where two fragments meet, a constant is per site, and is to be multiplied by both coverages. The adsorbate's atoms vibrate harmonically on a rigid slab, with imaginary modes and those under 50 cm⁻¹ raised to that, which understates the entropy of what is loosely bound.", "°C": [200, 300, 400], "forward": {"rev-vdW-DF2_zero_point_change_to_the_top_eV": -0.11, "rev-vdW-DF2_prefactor_over_the_top_at_300_°C_per_s": "1.3e+12", "log10_rate_constant_per_s": {"rev-vdW-DF2": [1.6, 3.5, 4.8], "r²SCAN+rVV10": [1.6, 3.4, 4.8], "optB88-vdW": [0.9, 2.9, 4.3], "RPBE": [-0.3, 1.9, 3.5], "range": [1.9, 1.6, 1.3], "range_without_RPBE": [0.7, 0.6, 0.5]}}, "backward": {"rev-vdW-DF2_zero_point_change_to_the_top_eV": -0.02, "rev-vdW-DF2_prefactor_over_the_top_at_300_°C_per_s": "9.2e+12", "log10_rate_constant_per_s": {"rev-vdW-DF2": [8.0, 8.9, 9.5], "r²SCAN+rVV10": [6.2, 7.4, 8.3], "optB88-vdW": [9.0, 9.8, 10.3], "RPBE": [8.9, 9.6, 10.1], "range": [2.8, 2.4, 2.0], "range_without_RPBE": [2.8, 2.4, 2.0]}}}, "in_rev-vdW-DF2": {"apart": {"CH3*": "C to 1 Si", "CH2*": "C to 1 Ir and 1 Si", "H*": "H to 1 Ir"}, "along_the_path": {"before": {"eV_against_the_top_on_the_structures_mesh": -1.09, "parting_C1–H2_Å": 1.1, "bonded": "C to 1 Si"}, "top": {"eV_against_the_top_on_the_structures_mesh": 0.0, "parting_C1–H2_Å": 1.63, "bonded": "C to 1 Ir and 1 Si; H to 1 Ir"}, "after": {"eV_against_the_top_on_the_structures_mesh": -0.17, "parting_C1–H2_Å": 2.31, "bonded": "C to 1 Ir and 1 Si; H to 1 Ir"}}, "at_the_top": {"bonds_to_the_slab_Å": {"C1–Si(s)": [1.85], "C1–Ir(s)": [2.32], "H2–Ir(s)": [1.63]}, "own_bonds_Å": {"C1–H3": 1.1, "C1–H4": 1.09}, "bader_charge_e": -0.66, "bader_charges_e": {"C1": -0.79, "H2": 0.03, "H3": 0.06, "H4": 0.05}, "work_function_eV": {"clean": 4.95, "with_it": 4.76}, "d_band_centre_of_the_bonded_atoms_when_clean_eV": -2.08, "largest_move_of_a_slab_atom_Å": 0.27, "wavenumbers_cm-1": "702i 198 327 383 608 714 932 991 1340 2020 2997 3086", "structure_Å": "C1 0.00 0.00 1.45; H2 1.36 0.74 0.93; H3 0.58 -0.86 1.80; H4 -0.18 0.76 2.22; Ir(s) 0.75 0.87 -0.57; Si(s) -1.31 -0.34 0.19"}}, "run_times": ["a search for a fragment's poses with the learned potential PET-MAD (100 atoms): 316 s on 16 vCPUs (AMD EPYC).", "a search for a step's saddles with the learned potential PET-MAD (100 atoms): 758 s on 16 vCPUs (Intel Xeon).", "rev-vdW-DF2 search for a saddle and its ends in our DFT code, with the learned potential PET-MAD choosing the steps (100 atoms): 655 s on 16 vCPUs (AMD EPYC).", "rev-vdW-DF2 relaxation of a slab in our DFT code (96 atoms): 55 s on 16 vCPUs (AMD EPYC).", "rev-vdW-DF2 single point on a slab in our DFT code, with a search for lower electronic states, 3 runs (96 to 100 atoms): 24 to 241 s each on 16 vCPUs (AMD EPYC).", "r²SCAN+rVV10 single point on a slab in our DFT code, with a search for lower electronic states, 2 runs (96 to 100 atoms): 93 to 126 s each on 16 vCPUs (AMD EPYC).", "optB88-vdW single point on a slab in our DFT code, with a search for lower electronic states, 2 runs (96 to 100 atoms): 24 to 36 s each on 16 vCPUs (AMD EPYC).", "RPBE single point on a slab in our DFT code, with a search for lower electronic states, 2 runs (96 to 100 atoms): 22 to 80 s each on 16 vCPUs (AMD EPYC, Intel Xeon).", "searches for saddles and their ends with a learned potential, and not DFT (100 atoms): 6 s on one shared H100.", "rev-vdW-DF2 force constants of an adsorbate by finite differences in our DFT code (100 atoms): 682 s on 16 vCPUs (Intel Xeon)."]}